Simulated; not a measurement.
{"formula": "NaPuVCl6", "space_group": "P-31c", "property": "relaxed structure and formation energy", "method": {"name": "r²SCAN+U (U = 1 eV on Pu and 1 eV on V)", "program": "dft", "known_error": "On 18 oxides and halides of Np and Pu in our tests, each left out of the fit of its elements' energies, it missed measured formation enthalpies by 0.04 eV per atom on average, but, partly against estimated enthalpies, it put some halides 0.05 to 0.27 too low."}, "notes": ["A learned potential took the relaxation's first steps, and DFT finished it. No distortion of lower symmetry was looked for, except any that an order of spins or orbitals brings, so the crystal may be unstable against one.", "The values with spin–orbit coupling rest on a further run, with no atom moved and the spins started along c. All the others leave it out.", "The hull is built from a list of measured and predicted phases of these elements, in the same method. Most of those were relaxed by a learned potential and then loosely by DFT, which in a few left the potential's cell as it was.", "The energies of the metals with a U, and of O₂, F₂ and Cl₂, each have a shift that is fitted to measured formation enthalpies.", "The density takes Pu's mass number as 244.", "The formation energy is relative to bcc Na, Pu's fitted energy, V's fitted energy and Cl₂'s fitted energy.", "Our list of phases has no other structure of this formula, so none was compared.", "The moments on plutonium are the spins alone, without the orbital moment, which opposes the spin and is usually as large or larger. The real moments on plutonium, and their order, may be quite different, or they may vanish. With five 5f electrons plutonium's real moment is about 1 μB at most, and with six it is zero, so a larger spin here doesn't mean a larger real moment.", "Plutonium has no stable isotope, so this crystal is radioactive.", "Its gap is called direct or indirect in the zone of the magnetic cell, which is twice as large as the crystal's primitive cell and folds its bands.", "The formation energy isn't corrected for spin–orbit coupling.", "In our tests on five chlorides and bromides, the gap in r²SCAN with a U was up to 1.5 eV too narrow.", "r²SCAN+U can choose the wrong magnetic order, or give one to a crystal that really has none."], "caution": "Some of these results are doubtful; see the notes after them.", "structure": {"cell": {"a": 6.711, "c": 12.211}, "sites": [["Na", "2b", 0, 0, 0], ["Pu", "2c", "1/3", "2/3", 0.25], ["V", "2d", "2/3", "1/3", 0.25], ["Cl", "12i", 0.0266, 0.3632, 0.631]], "relaxed_in": "r²SCAN+U (U = 1 eV on Pu and 1 eV on V)", "before_relaxation": {"source": "a calculated one from the Alexandria database", "space_group": "P-31c", "cell": {"a": 6.643, "c": 12.637}, "sites": [["Na", "2b", 0, 0, 0], ["Pu", "2c", "1/3", "2/3", 0.25], ["V", "2d", "2/3", "1/3", 0.25], ["Cl", "12i", 0.0326, 0.3684, 0.6336]]}}, "values": {"formation_energy_eV_per_atom": -2.074, "energy_above_hull_meV_per_atom": 23, "band_gap_eV": 1.54, "gap_is_direct": true, "least_direct_gap_eV": 1.54, "density_g_per_cm3": 3.7, "volume_Å3_per_atom": 26.46, "magnetic_order": "antiferromagnetic", "kind_of_order_is_decided_in_this_method": true, "net_moment_μB_per_formula_unit": 0.0, "band_gap_with_spin_orbit_eV": 1.71, "dimensions_of_bonding": 3, "is_polar": false, "nearest_neighbours_Å": {"V–Cl": 2.51, "Pu–Cl": 2.74, "Na–Cl": 2.85}, "neighbours": {"Na": "6 Cl at 2.85 Å [NaCl₆ octahedron]", "Pu": "6 Cl at 2.74 Å [PuCl₆ octahedron, angles 80 to 94°]", "V": "6 Cl at 2.51 Å [VCl₆ octahedron]", "Cl": "1 V at 2.51 Å, 1 Pu at 2.74 Å and 1 Na at 2.85 Å"}, "shortest_distances_of_other_pairs_Å": {"Pu–V": 3.87}, "lowest_mixture_of_other_formulas": [{"formula": "PuCl3", "space_group": "P6_3/m", "share_of_atoms": 0.444, "formation_energy_eV_per_atom": -2.461, "structure_is_from": "the Materials Project"}, {"formula": "VCl2", "space_group": "P-3m1", "share_of_atoms": 0.278, "formation_energy_eV_per_atom": -1.615, "structure_is_from": "the Materials Project"}, {"formula": "Na6VCl8", "space_group": "Fm-3m", "share_of_atoms": 0.278, "formation_energy_eV_per_atom": -1.996, "structure_is_by_analogy": true}], "energy_above_that_mixture_meV_per_atom": 23}, "notes_on_the_results": {"notes": ["Through its 6 Cl, Na shares corners with 6 Pu and 6 V. Through its 6 Cl, Pu shares edges with 3 V, and corners with 6 Na. Through its 6 Cl, V shares edges with 3 Pu, and corners with 6 Na.", "An order of the f orbitals strains the crystal by up to 0.4% and shifts atoms by up to 0.01 Å, which is averaged out in the structure that is given. Before that averaging, Pu has 6 Cl (4 at 2.73 and 2 at 2.76 Å).", "Occupations of the f and d shells' natural orbitals, out of 1 for each spin, with U = 1 eV on Pu and 1 eV on V: Pu, majority 1.00, 0.99 × 4, 0.07 × 2 and minority 0.05, 0.04, 0.03, 0.02, 0.01 × 2, 0.00; V, majority 0.99 × 2, 0.98, 0.16, 0.15 and minority 0.12 × 2, 0.03 × 3. These 5f orbitals are found without spin–orbit coupling, which would mix them, so the real states are combinations of them.", "The electrons with a U may settle in several states, and this is the lowest that a search found in this cell. The orbitals with a U have less symmetry than the starting structure, and the atoms were free to follow.", "Its band edges weren't searched for again with spin–orbit coupling, so its gap with that may be too wide."]}, "run_times": {"relaxation_and_ground_state": ["The learned potential PET-OMat, first guess at the structure, which DFT may not use (18 atoms): 7 s on 4 vCPUs (Intel Xeon).", "r²SCAN+U single point, 15 runs (spin-polarised): from 46 s (18 atoms, 24 k-points, light settings) to 3.8 min (18 atoms, 24 k-points) on 4 vCPUs (Intel Xeon), summing to 28 min.", "r²SCAN+U single point, 17 runs (36 atoms, spin-polarised): from 15 s (12 k-points, light settings) to 2.2 min (48 k-points) on 16 vCPUs, summing to 18 min.", "r²SCAN+U search for the lowest filling of the orbitals, 3 runs (spin-polarised, light settings): from 94 s (36 atoms, 4 k-points) to 18 min (18 atoms, 12 k-points) on 4 vCPUs (Intel Xeon), summing to 29 min.", "r²SCAN+U relaxation, 5 runs (18 atoms, spin-polarised): from 2.0 min (32 k-points, 6 steps) to 7.8 min (24 k-points, 7 steps) on 16 vCPUs (Intel Xeon), summing to 23 min.", "r²SCAN+U single point with band energies, 3 runs (36 atoms, spin-polarised): from 89 s (12 k-points, bands at 12 k-points) to 4.1 min (48 k-points, bands at 39 k-points) on 16 vCPUs, summing to 8.3 min.", "r²SCAN+U+SOC single point with band energies (36 atoms, 12 k-points, bands at 12 k-points): 12 min on 32 vCPUs (Intel Xeon).", "Together these used 24 vCPU-hours."]}}